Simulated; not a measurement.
{"film": "NiSi", "face": "NiSi(111)", "precursor": "NiCl2", "co_reactants": ["Si2H6"], "about": "A calculated cycle of thermal atomic layer deposition (ALD), in growth on one face of the film itself, so it says nothing of nucleation on another material. Its values are calculated, and use a measurement only where they say so. The precursor and the process may never have been tried, and volatility wasn't calculated. * marks an adsorbed species, (g) a gas and (s) a solid. Formulas show which atoms are joined, and no multiple bonds.", "caveat": "In rev-vdW-DF2's tests of this slab with Cl, CO and an adatom, a finer k-mesh than the energies' moved an energy of adsorption by up to 0.01 eV (0.8%), a wider cell (where the site was the same) by 0.009 eV (0.7%), and more held layers by 0.03 eV (2.3%), where the percentages are of those energies' mean size.", "series": ["Thermal ALD on NiSi(111) with Si2H6, in which the metal's precursor changes", "Thermal ALD on NiSi(111) from NiCl2, in which the co-reactant changes", "Thermal ALD from NiCl2 and Si2H6, in which the film or its face changes"], "conditions": "NiCl2 at 10 Pa for 2 s, then Si2H6 at 100 Pa for 10 s, each followed by 5 s in vacuum. Single NiCl2 units are in equilibrium with larger molecules, which are taken to land as such units with no barrier.", "method": {"slab": "The slab was cut from the crystal at rev-vdW-DF2's lattice (a = 5.156, b = 3.364, c = 5.600 Å), and is 8.2 Å thick, with its lowest 57% of atoms held and Ni and Si outermost. In rev-vdW-DF2 it had the lowest surface energy, by only 1 to 3%, of 39 endings of 9 low-index faces that aren't polar, each in its smallest cell, at chemical potentials midway between those of the film's equilibria with its two neighbouring solids.", "dft": "Plane-wave PAW DFT in our DFT code. Each adsorbed fragment and each step was calculated alone on a slab about 11 to 14 Å wide. Learned potentials proposed poses and paths, and rev-vdW-DF2 gave the structures and the adsorbates' harmonic vibrations. r²SCAN+rVV10, optB88-vdW and RPBE are single points on those. optB88-vdW is close kin to rev-vdW-DF2, so their agreement shows little. RPBE has no dispersion, and can leave a molecule unbound on those structures, which acts as a false barrier to its landing, so its kinetics means little for bulky precursors.", "network": "The steps were listed by rule: the loss of each ligand, the scissions of small fragments, chosen transfers of H and of ligands, and the ways to volatile products. A step outside that list may be faster. A metal complex or silane that any of our cycles doses is taken only in the pose in which it lands, even where a step makes it on the face. Some have a form that is lower by 0.2 to about 2 eV, so such a step can be far too slow.", "rates": "Harmonic transition-state theory, on the adsorbates' own modes less a saddle's lowest, with those under 50 cm⁻¹ raised to that, and ideal gases with their full entropy. There's no tunnelling, and equivalent paths count once. Diffusion and a molecule's landing in its adsorbed state are assumed to have no barrier. An atom joins or leaves a solid, with no barrier, as a bare adatom. On a flat face a lone one usually lies well above the solid, so the last ligand may leave more easily at a real step or island. A metal atom can also do so with one of the face's O, as at a kink, and in a further run with one halogen. Either can give etching, which may or may not be real. Where DFT's layers of a compound film's own elements, or of Al or Zn, gather into islands, atoms also pass straight between those and the solids, which can speed etching as well as growth, though a step's values are a lone adatom's. Other atoms first have to leave theirs.", "simulation": "Our own mean-field rate equations, with 15 sites a nm² and nothing fitted to measurements, ran from the clean face for up to 100 cycles. Residues can go on building up for thousands, so even a growth that isn't marked as still changing may later fall, or stop. By-products never return, one with a metal, Si or B but no C or H leaves no faster than its vapour pressure in that functional allows (where it isn't also a reactant, and the calculated solids and 100 Pa of O2 can make it up; RPBE's is often many powers of ten above the others', and can give false etching), and the face keeps its structure. In a cycle, residues stay on top and block the face, and a solid that their chemical potentials favour is only noted. The precursor was also run by itself, on the steps that all its cycles on this face share, and once more with its metal's carbides, nitrides, oxides and phosphides free to grow and one atomic layer of the film within reach. Any carbon of its own can also become graphite, with no barrier, in a third such run, and in no other. In those three its own O, and its N except on a nitride, are crowded as its other fragments are. No other solid has a surface of its own, so the model can miss the growth of an oxide that ends a real window. The cycles ended sooner only where they repeated exactly, or were very slow to integrate. Any others are marked as still changing if their deposit varied by over 5% plus 0.005 atoms a nm² in the last 30, unless they swing. A swing's mean can depend on the time steps. The metal and each calculated compound of the film's two elements can grow, with no barrier to nucleation or to mixing, though a bare metal atom reaches a compound only through its pure solid, and one atomic layer of the earlier film can react in each cycle, or in the whole of a reactant's run by itself. Many windows rest on that depth. Si or B that nothing takes up stays adsorbed, so its dose limits itself by assumption. Bare foreign adatoms that are under 1e-20 a site name no solid, unless the face also holds islands of them, or bare carbon chains.", "crowding": "A fragment's binding weakens as in DFT's layers of it, or of one with the same two or more atoms other than H, and steeply beyond the densest, which a small cell can make too sharp for a large ligand. Any other, and NH3, is raised by the layer's spreading pressure times its van der Waals footprint, and if it's volatile by at most its binding. Any attraction in DFT's layers is left out, unless single atoms gather into islands. A gas with a calculated vapour pressure counts as volatile above 1e-4 Pa, a sharp switch that can itself start or stop the growth. Only this cycle's own layers lend their curves, so another cycle on this face may crowd the same fragment differently. A molecule that may lie on top of the layer takes almost no room, so one that evaporates slowly can pile up past a layer. A metal complex's saddle is raised as its reactants are, and any other by the mean of its two sides. There are no hydrogen bonds between unlike species, so NH3 and H2O are hindered too much. In 5678 of our rev-vdW-DF2 calculations of a fragment or a saddle in a layer of another, made after this rule was chosen, the mean rise was 0.52 eV, and 0.80 eV by this rule, whose mean error was 0.50 eV (77% of the rises' mean size). 40% of those layers were of O, CO, Cl or F, and 75% on pure metals. A full layer can jam, since a step's products need their whole size in it, which can give a false lack of growth. Growth can be very sensitive to those sizes: making one residue 7% smaller cut one cycle's a hundredfold, and giving fragments that differ only in H their own sizes, in place of one, moved some onsets by over 200 K, in several functionals alike. The model also assumes that H crowds only H, that bare metal atoms crowd only each other, that a co-reactant's own O, N, halogen, Si, B, Al or Zn species crowd only each other (but for O beside a halide or oxide precursor), and that all the rest crowd each other. In DFT's layers those groups do crowd each other. The assumption stands in for a real layer's defects and for reactions on top of it, so the groups' amounts can add up to more than a real face holds. One further run has a single group."}, "checks_against_measurements": ["This model missed our pass mark against published processes (70% of each outcome right, and temperatures within 50 K, better than guessing their median and 75% in order). So did an earlier version, whose cases guided its changes. It ran at its own doses, on flat faces, and is fitted to no case, but wasn't built blind to any. Growth counted, self-limited or not, at any temperature that the paper tried, unless one foreign solid stayed favoured. The figures are rev-vdW-DF2's. Its new cases are too few for a pass. Of 6 processes that grew the metal, it grew it in 3, but all of those are just old cases with one more dose. In 6 that grew an oxide or a nitride, it grew no metal, but nothing else either. For 7 precursors, its temperatures of decomposition were a mean 219 K from the published ones (42% of the absolute temperature; +162 K with its sign), or 120 K (23%; +40 K) if their carbon can become graphite, against 85 K for guessing their median. Many of the published ones are only upper bounds, and one is disputed. On the old cases, which are no test of the changes, it grew the metal in 19 of the 24 that did (RPBE in 4, and rev-vdW-DF2 in 2 if every adsorbate crowds every other), and wrongly in 3 of the 11 that didn't. It was off by 78 K (16%; +58 K) in 18 lowest reported temperatures of growth, against 47 K for guessing, and by 267 K (50%; +255 K) in 8 of decomposition, or 126 K (24%; +37 K) with graphite, against 86 K. Temperatures outside 50 to 650 °C count as those ends, and without graphite 9 of the 15 precursors didn't decompose below 650 °C. Most of the processes that grew the metal burn the ligands of Ru, Rh or Ir, and none confirms the model's growth from a chloride, or of a silicide or an aluminide.", "Against the tabulated enthalpies of 26 whole reactions of 12 precursors (halides, carbonyls and RuO₄), for each molecule of precursor, the mean absolute error was 1.57 eV (47% of the mean size) in rev-vdW-DF2, 1.59 (47%) in r²SCAN+rVV10, 1.94 (57%) in optB88-vdW and 1.76 (52%) in RPBE. Every one was too far uphill in every method, so the methods' spread doesn't show this error. VASP repeated three of them in all but RPBE, and was a further 0.05 to 0.36 eV uphill (2% to 13% of the error). In rev-vdW-DF2, 93 differences between them of over 0.3 eV (5.1 on average) were 15% off, and 95% had the right sign. So rev-vdW-DF2 missed our pass mark (0.5 eV and 15%). For 3 that burn two precursors' ligands, the mean absolute error was 5.53 eV (8.9% of the mean size) in rev-vdW-DF2, 4.46 (7.1%) in r²SCAN+rVV10, 5.67 (9.1%) in optB88-vdW and 4.88 (7.8%) in RPBE. So rev-vdW-DF2 missed our pass mark (the same).", "Against 15 barriers of small molecules on Ru, Rh, Ir and NiAl, derived from measurements (three are those of functionals that match molecular beams, one of them RPBE), the mean absolute error was 0.41 eV (46% of the mean size) in rev-vdW-DF2, 0.50 (55%) in r²SCAN+rVV10, 0.35 (39%) in optB88-vdW and 0.16 (18%) in RPBE. On average rev-vdW-DF2 put the 7 from the gas 0.56 eV (77%) too low, the 5 splittings on the surface 0.29 eV (31%) too low and the 3 recombinations 0.28 eV (22%) too high. In rev-vdW-DF2, 29 differences between them of over 0.2 eV (0.87 on average) were 58% off, and 86% had the right sign. So rev-vdW-DF2 missed our pass mark (0.2 eV and 25%, with differences under 50% off and 85% right in sign). RPBE met it. Trends between faces are barely tested. No measured case had a halogen, a precursor or a large ligand, or was on Mo or a silicide.", "Against 9 binding energies of H, O and small molecules on Ru, Rh and Ir, derived from measurements, the mean absolute error was 0.33 eV (29% of the mean size) in rev-vdW-DF2, 0.49 (43%) in r²SCAN+rVV10, 0.33 (29%) in optB88-vdW and 0.29 (25%) in RPBE. In rev-vdW-DF2, all of them were too strong. RPBE's error is mostly that of NH₃ and two alkanes, which it binds too weakly or not at all. In rev-vdW-DF2, 7 differences between them of over 0.2 eV (0.61 on average) were 25% off, and 100% had the right sign. So rev-vdW-DF2 missed our pass mark (0.2 eV and 25%, with differences under 50% off and 85% right in sign). Trends between faces are barely tested. No measured case had a halogen, a precursor or a large ligand, or was on Mo or a compound."], "this_network": {"fragments": 25, "steps": {"with a saddle": 32, "with no saddle on their lowest proposed path": 1, "dropped, since a fragment of theirs falls apart by itself": 1}, "layers": 7}, "how_steps_are_given": "Each functional's list is the reaction energy and the barrier (electronic, in eV), and log10 of the rate constant per second at 200, 300 and 400 °C. All are for the bare face, and count from reactants that lie apart, so crowding changes them. A rate is the constant times each reactant's coverage, and a landing's is for one site at its dose's pressure. The bonds and the prefactor are rev-vdW-DF2's, and the prefactor goes with the electronic barrier at 300 °C. The lists of fastest steps rank only scissions, chosen transfers and desorption, and not additions or most other reverse steps, which may be faster.", "cycle": {"simulation": "rev-vdW-DF2's at 175 °C", "outcome": "self-limited growth; a dose converts or removes nearly all of the main solid within reach, so the amounts may depend on that assumed depth", "its last cycle's balance for each Ni atom, to two figures, without traces but with side reactions, which an endless supply of gas can make huge": "0.48 [NiCl2]2(g) + 0.89 Si2H6(g) → 0.26 NiSi2(s) + 0.74 NiSi(s) + 0.26 SiCl4(g) + 0.25 SiCl2(g) + 2.5 H2(g) + 0.4 HCl(g)", "route": "One closed route along that cycle's net flows, for one unit of NiSi. Others run beside it, so its net reaction needn't be the balance.", "net": {"reaction": "1/2 [NiCl2]2(g) + 3/4 Si2H6(g) → NiSi(s) + 1/2 SiCl4(g) + 9/4 H2(g)", "electronic energy, and free energy at 200, 300 and 400 °C with each gas at 1 bar, in eV": {"rev-vdW-DF2": [-3.76, -4.28, -4.37, -4.47], "r²SCAN+rVV10": [-3.42, -3.94, -4.03, -4.13], "optB88-vdW": [-3.51, -4.03, -4.12, -4.22], "RPBE": [-3.03, -3.55, -3.64, -3.74]}, "agreement": "The functionals agree on the sign at 300 °C, where they differ by up to 0.73 eV, or 18% of its mean size.", "by_other_methods": {"about": "Enthalpy at 298 K, partly from measurement. The gases and the solid's free atoms are in each method, in Gaussians, with rev-vdW-DF2's vibrations. The atoms condense by their elements' measured enthalpies of sublimation (CRC Handbook, 2000), and a compound forms from its elements in rev-vdW-DF2. It has no spin–orbit coupling, whose lowering of a heavy atom would put deposition further downhill. No rate or simulation uses it. Against the tabulated enthalpies of 12 reductions of gaseous halides and oxides by H₂, the mean absolute error was 0.46 eV (20% of the mean size) in ωB97M-V, 0.55 (23%) in ωB97M(2) and 0.35 (15%) in CCSD(T). So ωB97M-V missed our pass mark (0.5 eV and 15%). On the 26 reactions by which the slabs' methods were checked, the mean absolute error was 0.72 eV (21% of the mean size) in ωB97M-V, 0.85 (25%) in ωB97M(2) and 0.32 (9.4%) in CCSD(T). On the 3 that burn ligands, the mean absolute error was 1.68 eV (2.7% of the mean size) in ωB97M-V, 1.68 (2.7%) in ωB97M(2) and 0.32 (2.1%) in CCSD(T) (on the 1 that gave a value). No scored case had Rh or Ir. The double hybrid ωB97M(2) can break down on Ni and Co complexes: it gives 4.0 eV for Ni(CO)4 → Ni + 4 CO, over twice CCSD(T)'s 1.9. No scored case had Co.", "enthalpy_at_25_°C_eV": {"ωB97M-V": -3.49, "ωB97M(2)": -3.29}}}, "doses": [{"dose": "NiCl2", "sum": "1/3 NiSi2(s) + 1/2 [NiCl2]2(g) → 1/6 Ni2Si(s) + Ni* + 1/2 SiCl4(g)", "steps": [{"step": "[NiCl2]2(g) → 2 NiCl2*", "times": "1/2", "rev-vdW-DF2": [-7.21, 0.0, 3.5, 2.4, 1.1], "r²SCAN+rVV10": [0.0], "optB88-vdW": [-7.01, 0.0, 3.4, 2.2, 0.9], "RPBE": [-5.23, 0.0, 0.0, -1.1, -2.0]}, {"step": "NiCl2* → NiCl* + Cl*, with no saddle by assumption", "times": "1/2", "note": "Many starts of NiCl2* fell apart as they relaxed on the learned potential PET-MAD, so the simulation lets it split and rejoin with no saddle, beside any path that has one. DFT didn't test that.", "reaction_energy_eV": {"rev-vdW-DF2": -0.75, "r²SCAN+rVV10": -0.78, "optB88-vdW": -0.76, "RPBE": -0.87}}, {"step": "NiSi2(s) → NiSi(s) + Si*", "times": "1/3", "reaction_energy_eV": {"rev-vdW-DF2": -0.47, "r²SCAN+rVV10": -0.5, "optB88-vdW": -0.44, "RPBE": -0.46}}, {"step": "2 NiSi(s) → Ni2Si(s) + Si*", "times": "1/6", "reaction_energy_eV": {"rev-vdW-DF2": -0.1, "r²SCAN+rVV10": -0.28, "optB88-vdW": -0.04, "RPBE": -0.16}}, {"step": "NiCl2* + Si* → NiCl* + SiCl*", "times": "1/2", "rev-vdW-DF2": [-0.37, 0.55, 7.1, 8.1, 8.8], "r²SCAN+rVV10": [-0.35, 0.68, 5.6, 6.9, 7.8], "optB88-vdW": [-0.39, 0.5, 7.5, 8.5, 9.1], "RPBE": [-0.55, 0.49, 7.7, 8.6, 9.2], "bonds_at_the_saddle": "Ni–Cl 2.59 Å, Cl–Si 2.42 Å", "log10_prefactor": 12.9}, {"step": "NiCl* → Ni* + Cl*", "rev-vdW-DF2": [-0.16, 0.71, 5.0, 6.3, 7.2], "r²SCAN+rVV10": [-0.16, 0.83, 3.7, 5.3, 6.3], "optB88-vdW": [-0.19, 0.61, 6.0, 7.2, 8.0], "RPBE": [-0.22, 0.57, 6.5, 7.5, 8.3], "bonds_at_the_saddle": "Ni–Cl 3.47 Å", "log10_prefactor": 12.6}, {"step": "SiCl* + Cl* → SiCl2*", "times": "1/2", "rev-vdW-DF2": [0.84, 1.19, -0.3, 1.9, 3.4], "r²SCAN+rVV10": [1.06, -2.5, 0.1, 1.9], "optB88-vdW": [0.74, 1.2, -0.4, 1.8, 3.4], "RPBE": [0.78, 1.32, -1.7, 0.7, 2.4], "bonds_at_the_saddle": "Cl–Si 2.42 Å", "log10_prefactor": 12.3}, {"step": "SiCl2* + Cl* → SiCl3*", "times": "1/2", "rev-vdW-DF2": [0.62, 0.77, 4.4, 5.8, 6.8], "r²SCAN+rVV10": [0.7, 0.87, 3.4, 5.0, 6.1], "optB88-vdW": [0.57, 0.78, 4.3, 5.7, 6.7], "RPBE": [0.89, 3.2, 4.8, 6.0], "bonds_at_the_saddle": "Si–Cl 2.98 Å", "log10_prefactor": 12.6}, {"step": "SiCl3* + Cl* → SiCl4*", "times": "1/2", "rev-vdW-DF2": [1.53, 2.05, -9.3, -5.5, -2.8], "r²SCAN+rVV10": [1.67, 2.28, -11.7, -7.5, -4.5], "optB88-vdW": [1.53, 2.07, -9.5, -5.7, -3.0], "RPBE": [1.28, 2.09, -9.7, -5.8, -3.1], "bonds_at_the_saddle": "Si–Cl 2.13 Å", "log10_prefactor": 12.5}, {"step": "SiCl4* → SiCl4(g)", "times": "1/2", "rev-vdW-DF2": [0.41, 0.41, 12.0, 12.5, 12.9], "r²SCAN+rVV10": [0.44, 0.44, 11.7, 12.3, 12.7], "optB88-vdW": [0.52, 0.52, 10.8, 11.5, 12.0], "RPBE": [-0.24, 0.0, 13.0, 13.1, 13.1], "log10_prefactor": 16.1}]}, {"dose": "Si2H6", "sum": "1/6 Ni2Si(s) + Ni* + 3/4 Si2H6(g) → 1/3 NiSi2(s) + NiSi(s) + 9/4 H2(g)", "steps": [{"step": "Si2H6(g) → Si2H6*", "times": "3/4", "rev-vdW-DF2": [-0.45, 0.0, 5.0, 5.0, 4.7], "r²SCAN+rVV10": [-0.6, 0.0, 5.0, 5.0, 4.9], "optB88-vdW": [-0.31, 0.0, 4.3, 3.8], "RPBE": [0.38, 0.38, -3.0, -2.2, -1.6]}, {"step": "Si2H6* → SiH3SiH2* + H*", "times": "3/4", "note": "Its lowest proposed path had no saddle. Any further barrier is the height of a pose on that path over the lowest one.", "rev-vdW-DF2": [-1.25, 0.0, 13.0, 13.1, 13.1], "r²SCAN+rVV10": [-1.34, 0.0, 13.0, 13.1, 13.1], "optB88-vdW": [-1.45, 0.0, 13.0, 13.1, 13.1], "RPBE": [-1.41, 0.0, 13.0, 13.1, 13.1], "log10_prefactor": 13.1}, {"step": "SiH3SiH2* → SiH2* + SiH3*", "times": "3/4", "rev-vdW-DF2": [-0.59, 0.11, 10.5, 10.7, 10.8], "r²SCAN+rVV10": [-0.69, 0.06, 11.1, 11.2, 11.2], "optB88-vdW": [-0.55, 0.29, 8.6, 9.1, 9.5], "RPBE": [-0.55, 0.3, 8.5, 9.0, 9.4], "bonds_at_the_saddle": "Si–Si 3.02 Å", "log10_prefactor": 11.7}, {"step": "SiH3* → SiH2* + H*", "times": "3/4", "rev-vdW-DF2": [-0.44, 0.41, 8.4, 9.1, 9.5], "r²SCAN+rVV10": [-0.56, 0.31, 9.4, 9.9, 10.3], "optB88-vdW": [-0.39, 0.54, 7.0, 7.9, 8.6], "RPBE": [-0.4, 0.5, 7.4, 8.2, 8.8], "bonds_at_the_saddle": "Si–H 2.18 Å", "log10_prefactor": 12.6}, {"step": "SiH2* → SiH* + H*", "times": "3/2", "rev-vdW-DF2": [-0.92, 0.3, 9.6, 10.0, 10.4], "r²SCAN+rVV10": [-1.16, 0.25, 10.1, 10.5, 10.8], "optB88-vdW": [-0.81, 0.41, 8.3, 9.0, 9.5], "RPBE": [-0.87, 0.34, 9.1, 9.6, 10.0], "bonds_at_the_saddle": "Si–H 1.81 Å", "log10_prefactor": 12.7}, {"step": "SiH* → Si* + H*", "times": "3/2", "rev-vdW-DF2": [-0.28, 0.56, 7.5, 8.5, 9.2], "r²SCAN+rVV10": [-0.32, 0.56, 7.5, 8.5, 9.2], "optB88-vdW": [-0.27, 0.62, 6.9, 8.0, 8.8], "RPBE": [-0.26, 0.6, 7.1, 8.2, 8.9], "bonds_at_the_saddle": "Si–H 2.02 Å", "log10_prefactor": 13.5}, {"step": "2 H* → H2*", "times": "9/4", "rev-vdW-DF2": [1.15, 1.33, -0.4, 2.0, 3.7], "r²SCAN+rVV10": [1.43, 1.52, -2.3, 0.4, 2.3], "optB88-vdW": [1.15, 1.39, -1.0, 1.5, 3.2], "RPBE": [1.08, 1.35, -0.6, 1.8, 3.5], "bonds_at_the_saddle": "H–H 0.88 Å", "log10_prefactor": 13.7}, {"step": "H2* → H2(g)", "times": "9/4", "rev-vdW-DF2": [0.07, 0.07, 10.9, 10.9, 10.8], "r²SCAN+rVV10": [0.06, 0.06, 11.0, 11.0, 10.9], "optB88-vdW": [0.08, 0.08, 10.7, 10.7, 10.7], "RPBE": [-0.02, 0.0, 11.8, 11.6, 11.4], "log10_prefactor": 11.5}, {"step": "Ni* → Ni(s)", "reaction_energy_eV": {"rev-vdW-DF2": 0.51, "r²SCAN+rVV10": 0.51, "optB88-vdW": 0.49, "RPBE": 0.59}}, {"step": "Ni2Si(s) + Si* → 2 NiSi(s)", "times": "1/6", "reaction_energy_eV": {"rev-vdW-DF2": 0.1, "r²SCAN+rVV10": 0.28, "optB88-vdW": 0.04, "RPBE": 0.16}}, {"step": "1/2 Ni(s) + Si* → 1/2 NiSi2(s)", "times": "2", "reaction_energy_eV": {"rev-vdW-DF2": -0.02, "r²SCAN+rVV10": 0.07, "optB88-vdW": -0.04, "RPBE": 0.0}}, {"step": "NiSi2(s) → NiSi(s) + Si*", "times": "2/3", "values": "as above"}]}]}, "competing_reactions": {"fastest_steps_of_each_reactant_and_ligand": {"NiCl2*": [{"step": "NiCl2* → NiCl* + Cl*, with no saddle by assumption", "values": "as above"}, {"step": "NiCl2* → NiCl* + Cl*", "rev-vdW-DF2": [-0.75, 0.2, 10.4, 10.8, 11.1], "r²SCAN+rVV10": [-0.78, 0.25, 9.9, 10.4, 10.7], "optB88-vdW": [-0.76, 0.21, 10.3, 10.7, 11.0], "RPBE": [-0.87, 0.18, 10.6, 11.0, 11.2], "bonds_at_the_saddle": "Ni–Cl 2.62 Å", "log10_prefactor": 12.6}, {"step": "NiCl2* + SiH3* → NiCl* + SiH3Cl*", "note": "In DFT further bonds parted beyond its top.", "rev-vdW-DF2": [7.3, 8.5, 9.1], "r²SCAN+rVV10": [0.74, 0.74, 5.6, 7.1, 8.2], "optB88-vdW": [0.54, 0.54, 7.8, 8.6, 9.0], "RPBE": [0.4, 0.44, 7.6, 8.3, 8.8], "bonds_at_the_saddle": "Ni–Cl 2.27 Å, Cl–Si 2.77 Å", "log10_prefactor": 13.6}, {"step": "NiCl2* → NiCl2(g)", "rev-vdW-DF2": [4.15, 4.15, -26.4, -18.8, -13.5], "r²SCAN+rVV10": [4.05, 4.05, -25.4, -18.0, -12.8], "optB88-vdW": [4.03, 4.03, -25.1, -17.8, -12.7], "RPBE": [2.95, 2.95, -13.6, -8.3, -4.6], "log10_prefactor": 17.6}], "Si2H6*": [{"step": "Si2H6* → SiH3SiH2* + H*", "values": "as above"}, {"step": "Si2H6* → Si2H6(g)", "rev-vdW-DF2": [0.45, 0.45, 12.2, 12.9, 13.1], "r²SCAN+rVV10": [0.6, 0.6, 10.6, 11.6, 12.3], "optB88-vdW": [0.31, 0.31, 13.0, 13.1, 13.1], "RPBE": [-0.38, 0.0, 13.0, 13.1, 13.1], "log10_prefactor": 16.9}, {"step": "Si2H6* → 2 SiH3*", "rev-vdW-DF2": [-1.41, 0.53, 7.5, 8.5, 9.1], "r²SCAN+rVV10": [-1.47, 0.53, 7.6, 8.5, 9.1], "optB88-vdW": [-1.6, 0.59, 6.9, 8.0, 8.7], "RPBE": [-1.56, 0.62, 6.6, 7.7, 8.4], "bonds_at_the_saddle": "Si–Si 2.72 Å", "log10_prefactor": 13.1}]}, "the_precursor_alone": {"about": "One dose and purge of the precursor on the clean face at 400 °C, in rev-vdW-DF2's simulation.", "gases_given_off_less_taken_up_per_nm2": {"NiCl2(g)": -32, "Cl2(g)": 17, "SiCl4(g)": 6.2, "[NiCl2]2(g)": -0.13, "SiCl2(g)": 0.024}, "left_on_each_nm2": {"Ni*": 7.8, "NiCl2*": 0.92}, "doubt": "For its gases to leave at 400 °C, the model's crowding has to weaken their binding: Cl2's by at least 2.6 eV. On a real face they may stay, or react in another way.", "one_of_its_routes": "NiCl2(g) → Ni* + Cl2(g)", "steps": [{"step": "NiCl2(g) → NiCl2*", "rev-vdW-DF2": [-4.15, 0.0, 3.4, 3.8, 3.8], "r²SCAN+rVV10": [-4.05, 0.0, 3.2, 3.8, 3.8], "optB88-vdW": [-4.03, 0.0, 3.5, 3.8, 3.8], "RPBE": [-2.95, 0.0, 3.9, 3.8, 3.8]}, {"step": "NiCl2* → NiCl* + Cl*, with no saddle by assumption", "values": "as above"}, {"step": "NiCl* → Ni* + Cl*", "values": "as above"}, {"step": "2 Cl* → Cl2(g)", "note": "No minimum was found for Cl2*, whose pieces stand for it.", "rev-vdW-DF2": [4.84, 4.84, -35.6, -26.7, -20.6], "r²SCAN+rVV10": [5.34, 5.34, -40.9, -31.1, -24.3], "optB88-vdW": [4.91, 4.91, -36.3, -27.3, -21.0], "RPBE": [4.3, 4.3, -29.9, -22.0, -16.5], "log10_prefactor": 15.8}]}, "by_thermodynamics": {"about": "Each reactant's most favourable overall reaction by itself or with the film, whatever its rate, among the calculated solids and this network's gases, by rev-vdW-DF2's free energy at 300 °C.", "NiCl2": {"reaction": "2 NiSi(s) + NiCl2(g) → 3/2 Ni2Si(s) + 1/2 SiCl4(g)", "electronic energy, and free energy at 200, 300 and 400 °C with each gas at 1 bar, in eV": {"rev-vdW-DF2": [-3.32, -2.82, -2.72, -2.62], "r²SCAN+rVV10": [-3.12, -2.62, -2.52, -2.42], "optB88-vdW": [-3.21, -2.71, -2.61, -2.51], "RPBE": [-2.79, -2.29, -2.2, -2.1]}, "agreement": "The functionals agree on the sign at 300 °C, where they differ by up to 0.52 eV, or 21% of its mean size."}, "Si2H6": {"reaction": "2 NiSi(s) + Si2H6(g) → 2 NiSi2(s) + 3 H2(g)", "electronic energy, and free energy at 200, 300 and 400 °C with each gas at 1 bar, in eV": {"rev-vdW-DF2": [-0.56, -1.57, -1.75, -1.94], "r²SCAN+rVV10": [-0.69, -1.7, -1.88, -2.07], "optB88-vdW": [-0.3, -1.3, -1.49, -1.68], "RPBE": [-0.16, -1.17, -1.35, -1.54]}, "agreement": "The functionals agree on the sign at 300 °C, where they differ by up to 0.53 eV, or 33% of its mean size."}}, "decomposition_in_the_gas": {"method": "Single points in Gaussian bases in our DFT code, on PBE0-D3(BJ) structures, for the single steps that a search with the learned potential OrbMol-v2 found likeliest. Saddles have transition-state theory's rates, and bonds that break without one a ceiling, from rejoining at every collision. The rates are for 10 Pa of the vapour in 100 Pa of N2, and are forward ones alone, so less is lost where the products rejoin. Surfaces, chains and routes of several steps aren't counted, and can be far faster. Against 5 measured rates of silanes' and aluminium alkyls' eliminations at high pressure, the rates were off by a mean factor of 18.1 in ωB97M-V, 19.8 in PBE0-D3(BJ) and 86.0 in r²SCAN-D4. As free-energy barriers, in ωB97M-V, 8 differences between them of over 0.2 eV (0.68 on average) were 29% off, and 100% had the right sign. So ωB97M-V missed our pass mark (tenfold, with differences under 50% off and 85% right in sign). No transition metal's rate was checked, nor the slowing at low pressure. These rates aren't in the simulation.", "NiCl2": {"fastest_at_400_°C": "NiCl2 → NiCl + Cl", "doubts": ["These are the rates of the route through single NiCl2 alone, and neither the vapour's rate nor a ceiling on it: at 300 °C it's mostly oligomers, which may decompose far faster by themselves."], "log10 of the calculated channels' forward rate per second at 200, 300 and 400 °C": {"ωB97M-V": [-29.8, -21.9, -16.8], "PBE0-D3(BJ)": [-31.4, -23.2, -17.9], "r²SCAN-D4": [-35.1, -26.2, -20.6], "ωB97M(2)": [-28.6, -20.9, -16.0], "CCSD(T)": [-32.5, -24.1, -18.7]}, "notes_on_the_results": {"doubts": ["The splitting of Ni2Cl4 isn't counted as decomposition. In ωB97M-V, under 0.1% of the formula units in 10 Pa are single NiCl2 at 100 °C, and 96.7% at 400 °C. The total lacks their reactions with each other, and the oligomers' own channels."]}}, "Si2H6": {"fastest_at_400_°C": "Si2H6 → SiH4 + SiH2", "doubts": ["Some of these results are doubtful; see the notes after them."], "log10 of the calculated channels' forward rate per second at 200, 300 and 400 °C": {"ωB97M-V": [-7.6, -3.8, -1.2], "PBE0-D3(BJ)": [-9.8, -5.4, -2.5], "r²SCAN-D4": [-9.9, -5.5, -2.6], "ωB97M(2)": [-8.0, -4.1, -1.5], "CCSD(T)": [-8.0, -4.1, -1.5]}, "notes_on_the_results": {"doubts": ["This molecule is one of the check's. At 327 °C and high pressure, ωB97M-V's rate for single molecules is 25 times too fast."]}}}}, "simulated_growth": {"about": "Simulated every 25 °C. Growth is the metal's atoms a nm² in the last cycle, and counts from 0.15. It's unlimited, as in chemical vapour deposition, if it's over 30 or if a dose of the precursor by itself still deposits over a quarter as much after 200 to 1,900 s of it, on the shared steps, which lack any traps or routes that this cycle's add. That deposit may then still be changing, by tenfold or more. What one reactant deposits otherwise is named at about that share, and etching is a net loss of the metal. Such rates assume an endless supply of gas. Self-limited growth needn't be saturated, since the cycle may clear the residues that stop a reactant by itself. A window is where growth is self-limited, the metal's share of the deposit is within 9 at.% of the film's, the precursor doesn't go on depositing with its residues, and no foreign solid is named. One is named only if it's favoured at the end of every dose (in unlimited growth, of the precursor's), among the elements and the incomplete set of compounds, nearly all binary, that were calculated. The face also has to hold over one atom a nm² of each of its foreign elements, even if only in whole ligands, so a solid may be favoured within a window too. Of several, the one that gains most for each of its atoms is named, though another may be more stable. All four functionals put every checked deposition from a halide, a carbonyl or RuO4 too far uphill, by about half of its enthalpy's mean size, so a lack of growth, or etching, may be false even where they agree.", "doubt": "At 175 °C in rev-vdW-DF2; 575 °C in RPBE the deposit's ratio of Si to Ni is over an eighth off 1, so some or all of it is another silicide or the metal, though it counts as NiSi. For this halide the functionals may err downhill. rev-vdW-DF2's enthalpy of NiCl2(g) → Ni(s) + Cl2(g) at 25 °C is 0.29 eV, 63% under CCSD(T)'s 0.78 (which uses the metal's measured sublimation), and optB88-vdW's is near it. So their growth, above all by the precursor alone, may be false or begin too cold. Any metal from the precursor by itself grows at this compound face's rates, though it would soon cover the face, so such growth may be false. In rev-vdW-DF2 NiCl2's dose is over 10,000 times its vapour pressure at 50 to 275 °C, so it would probably just condense there. The model doesn't let it, so any growth there may be false. Whether the film grows up to 400 °C in rev-vdW-DF2 is reversed if a metal atom can join or leave the film with one halogen, as at a kink. In rev-vdW-DF2 at 175 to 400 °C a dose converts or removes nearly all of the main solid in the one layer within reach, so with a deeper reach it might go on. Whether rev-vdW-DF2 has a window rests on which adsorbates are assumed to crowd each other.", "rev-vdW-DF2": {"outcomes": {"50 °C": "no growth of NiSi", "75 °C": "no growth of NiSi, with solid NiCl2 favoured", "100 °C": "self-limited growth, off the film's composition, with solid NiCl2 favoured", "125 to 150 °C": "self-limited growth, off the film's composition", "175 °C": "self-limited growth; a dose converts or removes nearly all of the main solid within reach, so the amounts may depend on that assumed depth", "200 °C": "self-limited growth, off the film's composition; a dose converts or removes nearly all of the main solid within reach, so the amounts may depend on that assumed depth", "225 to 300 °C": "unlimited growth, off the film's composition, with solid NiCl2 favoured; a dose converts or removes nearly all of the main solid within reach, so the amounts may depend on that assumed depth", "325 to 650 °C": "unlimited growth, off the film's composition; a dose converts or removes nearly all of the main solid within reach, so the amounts may depend on that assumed depth"}, "°C": [100, 150, 200, 250, 300, 350, 400], "Ni in a cycle": [0.45, 5.8, 22, 37, 41, 44, 48], "Si in a cycle": [0.077, 3.1, 44, 75, 83, 87, 96], "Ni from the precursor alone": [0.026, 0.023, 0.59, 3.0, 6.7, 11, 16], "at_75_°C_where_the_cycles_give_no_growth": {"left_on_each_nm2": {"Ni*": 5.5, "NiCl2*": 5.0, "SiCl3*": 3.3}, "most_limiting_step": "NiCl2* + H* → NiCl* + HCl*, in the dose and purge of Si2H6. Its barrier on the bare face is 1.18 eV. Made ten times faster both ways, it raises the growth a few cycles later from 0.018 to 0.22, the most of 26 tried that pile up no residue. Over the last 20 of 200 more cycles the mean growth is 0.22 with that haste, and 0.053 without."}}, "r²SCAN+rVV10": {"outcomes": {"50 to 100 °C": "no growth of NiSi, with solid NiCl2 favoured", "125 °C": "self-limited growth, off the film's composition, with solid NiCl2 favoured", "150 to 175 °C": "self-limited growth, off the film's composition", "200 °C": "self-limited growth; a dose converts or removes nearly all of the main solid within reach, so the amounts may depend on that assumed depth", "225 to 450 °C": "self-limited growth, off the film's composition; a dose converts or removes nearly all of the main solid within reach, so the amounts may depend on that assumed depth", "475 to 650 °C": "unlimited growth, off the film's composition; a dose converts or removes nearly all of the main solid within reach, so the amounts may depend on that assumed depth"}, "°C": [100, 150, 200, 250, 300, 350, 400], "Ni in a cycle": [0.041, 0.73, 7.8, 22, 25, 27, 26], "Si in a cycle": [0.021, 0.37, 7.7, 44, 50, 54, 51], "Ni from the precursor alone": [0, 0, 0, -0.012, 0.0057, 0, 0], "at_100_°C_where_the_cycles_give_no_growth": {"left_on_each_nm2": {"NiCl2*": 4.7, "SiCl3*": 3.3, "H*": 2.8, "Ni*": 1.7}, "most_limiting_step": "Si2H6* → SiH3SiH2* + H*, in the dose and purge of Si2H6. Its barrier on the bare face is 0.00 eV. Made ten times faster both ways, it raises the growth a few cycles later from 0.041 to 0.15, the most of 17 tried that pile up no residue. Over the last 20 of 200 more cycles the mean growth is 0.08 with that haste, and 0.035 without."}}, "optB88-vdW": {"outcomes": {"50 to 75 °C": "no growth of NiSi, with solid NiCl2 favoured", "100 °C": "self-limited growth, off the film's composition, with solid NiCl2 favoured", "125 to 175 °C": "self-limited growth, off the film's composition", "200 °C": "self-limited growth, off the film's composition; a dose converts or removes nearly all of the main solid within reach, so the amounts may depend on that assumed depth", "225 to 300 °C": "unlimited growth, off the film's composition, with solid NiCl2 favoured; a dose converts or removes nearly all of the main solid within reach, so the amounts may depend on that assumed depth", "325 to 650 °C": "unlimited growth, off the film's composition; a dose converts or removes nearly all of the main solid within reach, so the amounts may depend on that assumed depth"}, "°C": [100, 150, 200, 250, 300, 350, 400], "Ni in a cycle": [0.22, 2.3, 18, 31, 31, 32, 44], "Si in a cycle": [0, 1.1, 35, 62, 62, 64, 88], "Ni from the precursor alone": [0, 0.0091, 0.068, 0.3, 0.74, 2.3], "still_changing_in_the_last_cycle": "75 °C", "at_75_°C_where_the_cycles_give_no_growth": {"left_on_each_nm2": {"Ni*": 6.7, "NiCl2*": 4.9, "SiCl3*": 3.3}, "most_limiting_step": "NiCl2* + H* → NiCl* + HCl*, in the dose and purge of Si2H6. Its barrier on the bare face is 1.21 eV. Made ten times faster both ways, it raises the growth a few cycles later from 0.025 to 0.16, the most of 17 tried that pile up no residue. Over the last 20 of 200 more cycles the mean growth is 0.17 with that haste, and 0.027 without."}}, "RPBE": {"outcomes": {"50 to 200 °C": "no growth of NiSi", "225 to 350 °C": "self-limited growth, off the film's composition", "375 to 550 °C": "self-limited growth, off the film's composition; a dose converts or removes nearly all of the main solid within reach, so the amounts may depend on that assumed depth", "575 to 650 °C": "self-limited growth; a dose converts or removes nearly all of the main solid within reach, so the amounts may depend on that assumed depth"}, "°C": [100, 150, 200, 250, 300, 350, 400], "Ni in a cycle": [0, 0.02, 0.13, 0.42, 0.74, 1.6, 2.9], "Si in a cycle": [0, 0.0076, 0.051, 0.16, 0.29, 0.63], "Ni from the precursor alone": [0, -0.022, -0.045, -0.03, 0, 0, 0], "at_200_°C_where_the_cycles_give_no_growth": {"left_on_each_nm2": {"Ni*": 5.4, "NiCl*": 4.7, "SiCl3*": 0.51, "H*": 0.1}, "most_limiting_step": "Si2H6* → SiH3SiH2* + H*, in the dose and purge of Si2H6. Its barrier on the bare face is 0.00 eV. Made ten times faster both ways, it raises the growth a few cycles later from 0.13 to 0.24, the most of 12 tried that pile up no residue. Over the last 20 of 200 more cycles the mean growth is 0.2 with that haste, and 0.13 without."}}, "rev-vdW-DF2, if every adsorbate crowds every other": {"50 to 150 °C": "no growth of NiSi, with solid NiCl2 favoured", "175 °C": "no growth of NiSi", "200 to 300 °C": "unlimited growth, off the film's composition, with solid NiCl2 favoured", "325 to 600 °C": "unlimited growth, off the film's composition", "625 to 650 °C": "unlimited growth, off the film's composition; a dose converts or removes nearly all of the main solid within reach, so the amounts may depend on that assumed depth"}, "rev-vdW-DF2, if a metal atom can join or leave the film with one halogen, as at a kink": {"50 to 75 °C": "no growth of NiSi, with solid NiCl2 favoured", "100 °C": "self-limited growth, off the film's composition, with solid NiCl2 favoured", "125 °C": "self-limited growth, off the film's composition", "150 to 175 °C": "self-limited growth, off the film's composition; a dose converts or removes nearly all of the main solid within reach, so the amounts may depend on that assumed depth", "200 to 300 °C": "unlimited growth, off the film's composition, with solid NiCl2 favoured; a dose converts or removes nearly all of the main solid within reach, so the amounts may depend on that assumed depth", "325 to 650 °C": "unlimited growth, off the film's composition; a dose converts or removes nearly all of the main solid within reach, so the amounts may depend on that assumed depth"}}, "one_simulated_cycle": {"about": "Cycle 5 of rev-vdW-DF2's simulation at 175 °C, on each nm². Only the largest amounts are given.", "doses": [{"dose": "NiCl2", "gases_given_off_less_taken_up": {"[NiCl2]2(g)": -5.3, "SiCl4(g)": 2.8, "HCl(g)": 2.2, "SiCl2(g)": 1.8, "NiCl2(g)": -0.49, "SiHCl3(g)": 0.054, "Cl2(g)": 0.05}, "left_after_its_purge": {"NiCl2*": 4.3, "SiCl3*": 3.3, "Cl*": 0.42}, "change_in_solids": {"NiSi(s)": -4.9, "Ni2Si(s)": 4.4, "NiSi2(s)": -1.7, "Ni31Si12(s)": 0.064}}, {"dose": "Si2H6", "gases_given_off_less_taken_up": {"H2(g)": 28, "Si2H6(g)": -10, "HCl(g)": 2.3, "SiCl2(g)": 1.1, "SiCl4(g)": 0.17, "SiHCl3(g)": 0.035, "SiH3Cl(g)": 0.011}, "left_after_its_purge": {"Cl*": 5.2, "SiCl2*": 3.8, "H*": 2.3, "SiCl*": 0.65, "Si*": 0.24}, "change_in_solids": {"NiSi(s)": 13, "NiSi2(s)": 4.7, "Ni2Si(s)": -4.4, "Ni31Si12(s)": -0.064}}]}, "simulated_window_up_to_400_°C": {"rev-vdW-DF2": "175 °C", "r²SCAN+rVV10": "200 °C", "optB88-vdW": "none", "RPBE": "none", "agreement": "The functionals disagree on whether there is one.", "rev-vdW-DF2, if every adsorbate crowds every other": "none", "rev-vdW-DF2, if a metal atom can join or leave the film with one halogen, as at a kink": "none", "caveat": "Within rev-vdW-DF2's window, a long dose of the precursor by itself favours solid NiCl2. So it would condense at this pressure.", "solids_within_a_cycle": "At 175 °C rev-vdW-DF2 favours solid NiCl2 after NiCl2, by 0.10 eV an atom. The model keeps such atoms on top, for another dose to remove, so a real film may be less pure, or that solid.", "self-limited growth, without the window's other conditions": {"rev-vdW-DF2": "100 to 200 °C", "r²SCAN+rVV10": "125 to 400 °C", "optB88-vdW": "100 to 200 °C", "RPBE": "225 to 400 °C"}}}